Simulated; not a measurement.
{"formula": "TbCuSb2", "space_group": "P4/nmm", "property": "electron–phonon coupling and superconductivity", "method": {"name": "Harmonic phonons and their coupling to the electrons by linear response in r²SCAN, without spin–orbit coupling, and then the isotropic Eliashberg equations, with an assumed μ* of 0.13, the conventional value (arXiv:cond-mat/9604124), which we take at the phonons' root mean square energy", "program": "our DFT code", "known_error": "In our tests on 39 superconductors it gave 0.3 to 5.5 times the measured transition temperature, and typically 1.3 times, on 20 its λ was typically 1.5 times the value inferred from experiment, and a few metals that hardly superconduct, or don't, got transitions of up to 12 K, but no crystal in those tests has 4f moments."}, "notes": ["The mesh of phonons stands for a supercell 12 Å wide. The electrons' smearing of 0.4 eV, with which the phonons were calculated, can hide a weak charge-density wave. For the sums over the Fermi surface, the phonons and their coupling were interpolated onto a much denser mesh.", "The 4f moments of Tb, which would break the pairs and could remove any transition, are left out.", "A transition temperature of zero means that none was found down to 0.1 K.", "Our own script gets the gap at 0 K, which is Δ and not 2Δ, from the isotropic transition by Mitrović's fit, the coherence length from that gap, and the penetration depth from λ and the plasma energy, as means over directions for a crystal without defects.", "The remaining notes are on the crystal's structure and ground state.", "Tb is calculated as trivalent, with its 4f electrons held in the core, so their moment and levels are left out. Its PAW file is pslibrary's, regenerated with an added f projector that was set by agreement with VASP.", "The ground state's values with spin–orbit coupling are our DFT code's without it, plus the changes that VASP finds in r²SCAN, since our DFT code can't add it with our PAW files that hold 4f electrons in the core."], "caution": "Some of these results are doubtful; see the notes after them.", "structure": {"origin_choice": 2, "cell": {"a": 4.26, "c": 10.07}, "sites": [["Tb", "2c", 0.25, 0.25, 0.2516], ["Cu", "2a", 0.75, 0.25, 0], ["Sb", "2b", 0.75, 0.25, 0.5], ["Sb", "2c", 0.25, 0.25, 0.8427]], "relaxed_in": "r²SCAN", "starting_structure": "a calculated one from the Materials Project"}, "values": {"electron_phonon_coupling_lambda": 0.42, "lambda_by_the_element_that_moves": {"Tb": 0.11, "Cu": 0.09, "Sb": 0.22}, "three_lowest_branches_share_of_lambda_percent": 30, "most_strongly_coupled_share_of_the_zone_that_gives_half_of_lambda_percent": 36, "superconducting_temperature_without_4f_moments_K": 0.23, "superconducting_temperature_at_other_mu_star_without_4f_moments_K": {"0.10": 0.51, "0.16": 0}, "superconducting_temperature_anisotropic_without_4f_moments_K": 0.39, "superconducting_temperature_by_mcmillans_formula_without_4f_moments_K": 0.29, "superconducting_temperature_by_allen_and_dynes_formula_without_4f_moments_K": 0.29, "superconducting_gap_without_4f_moments_meV": 0.035, "london_penetration_depth_without_4f_moments_nm": 46, "coherence_length_without_4f_moments_nm": 3600, "sommerfeld_coefficient_with_phonon_enhancement_mJ_per_K2_per_mol_of_formula_units": 4.1, "states_of_both_spins_at_fermi_level_per_eV_per_atom": 0.31, "plasma_energy_eV": 5.1, "root_mean_square_fermi_speed_1e6_m_per_s": 0.87, "coupling_weighted_logarithmic_mean_phonon_energy_meV": 9.4, "coupling_weighted_root_mean_square_phonon_energy_meV": 12, "lambda_times_mean_square_phonon_energy_meV2": 63, "phonon_energy_below_which_half_of_lambda_lies_meV": 11, "highest_phonon_energy_meV": 22}, "ground_state": {"method": "r²SCAN", "program": "our DFT code", "energy_above_hull_meV_per_atom": 0, "magnetic_order_without_4f_moments": "none"}, "notes_on_the_results": {"notes": ["The anisotropic transition temperature is from equations that let the gap vary over the Fermi surface, and follow the density of states away from the Fermi level. At a quarter of that temperature, the middle 90% of the states at the Fermi level have gaps of 0.017 to 0.071 meV, a spread of 108% of their mean. With a transition under 1 K, that spread is unsure, and isn't among the values.", "With an eighth of the points on the mesh for the Fermi surface, λ comes out within 1%, and the transition within 0.1 K. The full mesh's density of states is within 3% of the converged one. The phonons' own mesh wasn't refined. At q = (0, 0, 0.5), q = (0.5, 0, 0.5) and q = (0.5, 0.5, 0.5) in the reciprocal axes of the cell that is given, where a distortion would double the primitive cell, the phonons are merely interpolated, so an instability there could be missed."]}, "run_times": {"this_property": ["Our DFT code, r²SCAN single point, 2 runs (8 atoms): 5 s (64 k-points) and 15 s (486 k-points) on 4 vCPUs (Intel Xeon).", "Our DFT code, r²SCAN relaxation (8 atoms, 216 k-points, 2 steps): 12 s on 4 vCPUs (Intel Xeon).", "Our DFT code, r²SCAN DFPT electron–phonon coupling with its ground state, Boltzmann resistivity and Eliashberg equations (8 atoms, 216 k-points, 8-point q-mesh, 4,096-point fine k- and q-mesh): 33 min on 60 vCPUs (Intel Xeon).", "Together these used 33 vCPU-hours."]}}